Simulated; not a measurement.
{"material": "amorphous Hf₃₈La₃₃Si₂₉ oxide", "nominal_atomic_percent": {"Hf": 13.4, "La": 11.64, "O": 64.73, "Si": 10.23}, "how_its_cells_were_made": "The learned potential PET-MAD-S 1.6 cooled 6 melts of about 101 atoms (starting temperature 4500 K) at 98 to 99 K/ps, with its pressure corrected to DFT's, to 45% of their starting temperature, and then to 300 K in a few ps. VASP, in r²SCAN+rVV10 without spin, then relaxed each glass's atoms and volume at 0 K. Springs kept the hot anions from pairing. So fast a quench leaves more disorder than a real glass has, and the composition may really crystallise or unmix.", "cell": "Number 1 of 6. One cell's values scatter about the glass's.", "atoms_in_the_cell": {"Hf": 13, "La": 12, "O": 64, "Si": 10}, "structure": {"method": "A learned potential's quench, last relaxed in r²SCAN+rVV10 by our DFT code.", "cubic_cell_side_angstrom": 11.288, "positions_angstrom": {"Hf": [[5.84, 9.23, 2.19], [7.34, 0.36, 0.81], [5.01, 3.73, 8.66], [4.84, 9.73, 10.0], [0.96, 5.84, 9.92], [1.44, 3.15, 7.67], [7.41, 10.8, 4.6], [4.95, 7.62, 4.77], [11.06, 9.07, 10.16], [0.52, 7.16, 1.61], [10.11, 1.8, 2.96], [4.45, 1.76, 5.87], [8.52, 7.37, 6.03]], "La": [[10.36, 1.9, 10.5], [4.57, 6.2, 0.49], [8.4, 5.73, 9.44], [2.5, 0.18, 3.25], [2.62, 3.02, 11.04], [1.88, 10.93, 7.18], [7.35, 4.23, 5.96], [7.41, 1.14, 8.19], [10.74, 9.73, 3.94], [7.78, 6.09, 2.82], [0.09, 5.47, 4.86], [7.26, 3.47, 0.52]], "O": [[1.28, 9.12, 2.39], [3.12, 8.42, 4.21], [10.69, 7.41, 3.23], [8.79, 2.34, 6.57], [4.31, 5.46, 7.89], [1.49, 1.19, 9.78], [8.0, 8.27, 7.75], [7.69, 8.24, 1.74], [9.16, 0.47, 4.08], [5.83, 9.48, 4.17], [0.4, 10.67, 11.1], [2.61, 7.06, 1.91], [8.59, 9.2, 5.0], [7.03, 5.7, 0.5], [2.58, 1.82, 6.45], [4.97, 3.87, 10.68], [9.45, 10.05, 9.12], [6.45, 3.88, 3.29], [6.82, 6.73, 5.05], [0.61, 9.05, 8.22], [4.28, 10.39, 8.11], [8.34, 5.76, 7.24], [5.32, 1.83, 7.71], [2.21, 4.49, 6.38], [7.18, 10.75, 2.62], [10.14, 8.19, 0.6], [9.13, 3.71, 10.38], [5.02, 8.54, 6.52], [10.89, 5.6, 0.3], [0.27, 0.57, 2.8], [1.33, 6.48, 8.01], [9.12, 5.68, 4.78], [4.05, 11.02, 5.69], [9.43, 4.18, 2.18], [3.11, 3.07, 8.79], [6.52, 10.83, 6.5], [5.79, 10.35, 0.41], [4.89, 7.88, 10.4], [10.69, 7.49, 6.32], [6.99, 3.83, 8.42], [4.83, 3.79, 6.14], [0.01, 1.61, 7.19], [1.09, 7.72, 10.87], [3.81, 9.59, 2.04], [7.38, 1.44, 10.41], [3.89, 6.03, 5.2], [2.51, 5.33, 10.97], [0.17, 2.97, 1.05], [1.2, 10.57, 5.12], [6.42, 1.57, 4.64], [10.93, 4.05, 6.84], [4.18, 2.14, 3.75], [0.68, 3.84, 9.5], [6.76, 10.16, 9.17], [0.63, 5.17, 2.5], [8.95, 1.6, 1.31], [6.06, 1.75, 1.84], [10.45, 7.13, 9.07], [2.94, 10.27, 10.36], [8.05, 8.17, 10.36], [5.41, 7.28, 2.65], [2.47, 0.85, 0.91], [8.76, 10.3, 0.42], [10.62, 2.83, 4.67]], "Si": [[1.88, 0.05, 10.91], [3.75, 5.04, 6.42], [8.06, 9.21, 9.03], [8.61, 8.72, 0.53], [10.87, 4.43, 1.47], [10.35, 2.62, 6.28], [5.04, 10.12, 6.69], [0.13, 7.54, 7.77], [5.78, 2.38, 3.32], [2.77, 8.48, 2.66]]}}, "density": {"method": "The volume that VASP's r²SCAN+rVV10 gave after the learned potential's quench.", "known_error": "It was 4% from the measured density (root mean square) in 45 oxide glasses and dense films.", "g_per_cm3": 6.11}, "thermal_conductivity": {"method": "Calculated by the harmonic theory of Allen and Feldman, in r²SCAN+rVV10 without spin, by our plane-wave PAW DFT code. That relaxed the cell's atoms again at its volume, to 0.003 eV/Å, and found its force constants by perturbation theory, at 500 eV and Γ. They were interpolated to 4×4×4 wavevectors, with the long-ranged forces of the Born charges. A mode's diffusivity sums its couplings to the others by the heat flux, and we gave that sum's delta function a Gaussian's standard deviation of 1.1 meV, which is four spacings of the lower half of the modes. The modes have Bose–Einstein statistics, and the structure is frozen at every temperature. Anharmonicity, the long free paths of sound waves, any electrons' heat and a film's interfaces are left out.", "known_error": "It usually reads low, and it failed its check on films. For about 55 bulk oxide glasses at room temperature, it gave a median 0.8 of the measured value, and 0.65 to 1.1 for eight in ten. About a quarter of those were measured as diffusivities, which we multiplied by our own heat capacities. For 19 oxide and nitride films the median was 0.8 too, but that range was 0.5 to 1.6, and it predicted the changes between one laboratory's films no better than assuming none. In–Zn and In–Ga–Zn oxides read 0.45 to 0.75, and no oxide of Hf or Zr could be checked. Other temperatures are nearly unchecked, and the cold values can be much lower still, as Si₃N₄'s was at 100 K.", "cautions": ["Some of these results are doubtful; see the notes after them."], "at_300_k_w_per_m_k": 0.588, "along_x_y_and_z_at_300_k_w_per_m_k": [0.552, 0.6, 0.611], "by_temperature_w_per_m_k": {"100 K": 0.335, "150 K": 0.434, "200 K": 0.504, "250 K": 0.553, "300 K": 0.588, "400 K": 0.632, "500 K": 0.658, "600 K": 0.674}, "notes_on_the_results": {"cautions": ["In this cell, some interpolated modes away from Γ are imaginary, and are left out."]}}, "dielectric_response": {"method": "Perturbation theory in r²SCAN+rVV10 by our DFT code, on a shifted 2×2×2 mesh, with the ions' part from the harmonic modes at Γ. One soft mode can dominate that part in a cell.", "known_error": "These weren't themselves checked against measurements. In 356 oxide cells both constants were a median 2% above those of a method in VASP, whose static constant erred by about 25% against measured oxides. That one was 1.6 to 1.8 times too high for five of nine films with much La or Zr, and only 0.4 to 0.6 of the four highest measured constants, those of Nb₂O₅, SrTa₂O₆, LaLuO₃ and a bismuth borate.", "electronic_dielectric_constant": 3.54, "static_dielectric_constant": 17.0, "mean_born_charges_e": {"Hf": 4.71, "La": 4.07, "O": -2.22, "Si": 3.21}}, "run_times": ["r²SCAN+rVV10 relaxation, perturbation theory with a field and Allen–Feldman sums in our DFT code (99 atoms): 534 s on 16 vCPUs (AMD EPYC)."]}